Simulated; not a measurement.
{"film": "amorphous ZrSiO₄", "gas": "O₂", "method": "Plane-wave PAW DFT in VASP 6.6.1, at Γ, in fixed periodic cells with one neutral molecule or atom of the gas. The learned potential PET-MAD-S 1.6, with D3, proposed the sites and paths, and chose the optimiser's steps. It knows no spin, so it was shown N₂ in place of O₂. The search can therefore miss places where O₂ takes an electron from the film or reacts with it. Any structure here was then relaxed on r²SCAN+rVV10's own forces, with a cutoff of 400 eV and VASP's standard PAW datasets for most non-metals. Those settings also gave the vibrations, and leave multiple bonds such as N₂'s about 1% too long. Energies are single points at those structures, with more accurate datasets and a cutoff of 600 eV, in r²SCAN+rVV10, rev-vdW-DF2, PBE0-D3(BJ) and r²SCAN. The last lacks long-range dispersion, and any of them may prefer another site or path than the first's. O₂ is held in its triplet. Energies have no zero-point or thermal term, unless they say so.", "cells": "The film is modelled by 6 periodic cells, with no surface, which were chosen from 8 for a low energy, a wide gap and few dangling bonds. First the learned potential PET-MAD-S 1.6 quenched them from the melt at a median of about 70 K/ps, with springs to keep hot anions from pairing. r²SCAN, in an earlier build of our DFT code, then aged each by keeping whichever of over 100 local disturbances lowered it, and r²SCAN+rVV10 relaxed it to zero stress. This case tried 5 of them, with their atoms relaxed again in VASP.", "check_against_measurements": "This case has no verdict of its own. r²SCAN+rVV10's medians, with zero-point energy, were compared with measurements by marks that were set beforehand. For He, Ne, H₂, O₂, Ar and N₂ in plain, melt-quenched amorphous SiO₂ they're 0.07 eV from silica glass's heats of solution on average, and five bind too strongly. That passes the mark of 0.1 eV, but is 64% of their mean size, so it shows little more than that they're small. SiO₂ of ordinary density that was built by bond switching does the same.", "known_errors": "These are in r²SCAN+rVV10, with percentages of the values' mean size. A case's cells scatter by 0.12 eV (33%) on average, as a standard deviation, so a median of five is itself rough. In cells of 22 films, nearly all of light elements, eight k-points, relaxing at the final settings, or single points in a second code (our DFT code) each moved the value by at most 0.006 eV (under 2%) on average, as did eight copies of the cell with one molecule, in the learned potential. A harder search from another seed found a site more than 0.05 eV lower in 1 of 30 cells, by 0.38 eV (57% of that one).", "film_alone": {"atoms_in_a_cell": {"O": 72, "Si": 18, "Zr": 18}, "density_g_per_cm3": 3.84, "median_gap_at_Γ_eV": {"r²SCAN+rVV10": 4.34, "rev-vdW-DF2": 3.85, "PBE0-D3(BJ)": 6.26, "r²SCAN": 4.35}}, "definitions": "A cell's energy of solution is that of moving one molecule or atom from the vacuum to the lowest site found in that cell, and is negative where it binds. The gas has to stay whole, with no new covalent bond, though it may bind to a metal's ion, and H₂O, NH₃, HF and H₂ to any cation. The potential relaxed it from dozens of starts in each cell, and r²SCAN+rVV10 from the lowest few of those. A real film also has rare sites that cells so small lack, which could hold the first of a gas more tightly. The gas's vibrations are harmonic, with the film held. One whose force constant is negative or under 0.05 eV/Å² is listed as soft, and is raised to that wherever it's used. The film's strain energy is that of its atoms as they stand, with the gas taken away, minus the relaxed film's. Two of the film's atoms count as bonded up to 0.33 Å beyond their covalent radii's sum, but not a metal to a metal, Si or Ge, nor two cations that only share an edge. A bond is listed as broken or made only if their distance also changes by more than 0.5 Å.", "cells_with_a_value": 5, "free_gas_in_r²SCAN+rVV10": {"bonds_Å": [1.224], "wavenumbers_per_cm": [1640]}, "median_energy_of_solution_eV": {"r²SCAN+rVV10": 0.02, "rev-vdW-DF2": 0.18, "PBE0-D3(BJ)": 0.18, "r²SCAN": 0.32}, "methods_with_dispersion_agree": {"on_the_sign": true, "spread_eV": 0.16}, "r²SCAN+rVV10's_median_with_the_gas's_zero-point_energy_eV": 0.07, "by_cell": {"cell 1": {"energy_above_the_free_gas_eV": {"r²SCAN+rVV10": 0.02, "rev-vdW-DF2": 0.18, "PBE0-D3(BJ)": 0.19, "r²SCAN": 0.32}, "r²SCAN+rVV10": {"zero-point_energy_above_the_free_gas's_eV": 0.04, "gas's_wavenumbers_per_cm": [80, 100, 120, 200, 200, 1640], "gas's_bonds_Å": [1.222], "nearest_contacts_Å": "O···O 2.60, O···O 2.65, O···O 2.67, O···O 2.85, O···O 2.93, O···O 2.96", "gas's_Bader_charge": -0.05, "gas's_share_of_its_free_spin": 0.98, "from_its_centre_to_the_untouched_film's_nearest_atom_Å": 2.42, "film's_largest_move_Å": "O 0.30", "film's_strain_energy_eV": 0.1, "film's_bonds_changed": "none", "gas's_atoms_from_its_centre_Å": "O 0.29 0.49 -0.21; O -0.29 -0.49 0.21", "film's_atoms_within_4_Å_of_that_centre": "O -1.89 1.55 0.85; O 0.88 -1.82 -1.80; O -0.02 1.18 2.68; O 1.99 -0.50 2.09; O 1.77 1.11 -2.26; Si 0.72 -0.24 3.05; O -2.93 0.18 -1.35; Si -1.44 1.83 2.35; O -0.35 -1.45 2.98; O 0.47 -3.37 0.23; O -2.13 -2.64 0.59; Si 1.57 -2.97 -0.91; Si 3.01 1.52 -1.39; O 3.62 0.46 -0.33; Zr -3.05 2.15 -0.63; O 2.63 2.73 -0.31; O -0.06 0.04 -3.84; Zr -3.69 -1.21 0.05; O 0.44 3.78 0.80; O 2.86 -2.66 0.11; Si -1.08 -3.78 0.14; O -3.19 -0.97 2.11"}}, "cell 2": {"energy_above_the_free_gas_eV": {"r²SCAN+rVV10": -0.3, "rev-vdW-DF2": -0.17, "PBE0-D3(BJ)": -0.16, "r²SCAN": -0.02}, "r²SCAN+rVV10": {"zero-point_energy_above_the_free_gas's_eV": 0.03, "gas's_wavenumbers_per_cm": [70, 80, 90, 140, 160, 1620], "gas's_bonds_Å": [1.225], "nearest_contacts_Å": "O···O 2.85, O···O 2.93, O···O 2.94, O···O 3.01, O···O 3.02, O···O 3.06", "gas's_Bader_charge": -0.03, "gas's_share_of_its_free_spin": 0.99, "from_its_centre_to_the_untouched_film's_nearest_atom_Å": 2.75, "film's_largest_move_Å": "O 0.08", "film's_strain_energy_eV": 0.01, "film's_bonds_changed": "none", "gas's_atoms_from_its_centre_Å": "O 0.25 0.56 -0.01; O -0.25 -0.56 0.01", "film's_atoms_within_4_Å_of_that_centre": "O -2.17 0.78 -1.62; O 0.79 -0.41 2.75; O 2.22 -2.03 0.58; O 0.50 0.58 -3.01; Zr -0.86 1.94 -2.50; O 2.95 0.37 1.50; O -2.24 0.31 2.45; Si 3.34 -0.84 0.53; O 3.27 -0.54 -1.08; O -0.38 3.32 -1.15; O 0.09 -3.00 1.91; O -1.59 -3.26 -0.05; O -3.41 -1.21 -0.34; Si 2.26 0.17 2.96; Si -3.41 -0.23 -1.66; O 0.74 -3.17 -2.03; O -2.14 -2.17 2.38; Zr -0.80 -1.14 3.64; Si 1.59 -3.36 1.36; Si -1.44 -3.40 1.52"}}, "cell 3": {"energy_above_the_free_gas_eV": {"r²SCAN+rVV10": 0.14, "rev-vdW-DF2": 0.31, "PBE0-D3(BJ)": 0.34, "r²SCAN": 0.45}, "r²SCAN+rVV10": {"zero-point_energy_above_the_free_gas's_eV": 0.05, "gas's_wavenumbers_per_cm": [120, 120, 170, 200, 240, 1590], "gas's_bonds_Å": [1.225], "nearest_contacts_Å": "O···O 2.44, O···O 2.57, O···O 2.61, O···O 2.72, O···O 2.74, O···O 2.75", "gas's_Bader_charge": -0.07, "gas's_share_of_its_free_spin": 0.96, "from_its_centre_to_the_untouched_film's_nearest_atom_Å": 2.43, "film's_largest_move_Å": "O 0.15", "film's_strain_energy_eV": 0.14, "film's_bonds_changed": "none", "gas's_atoms_from_its_centre_Å": "O -0.40 -0.36 0.29; O 0.40 0.36 -0.29", "film's_atoms_within_4_Å_of_that_centre": "O 0.11 -0.69 -2.48; O 1.52 0.01 2.20; O 0.26 2.41 1.26; O -2.10 1.93 0.28; O -1.58 -2.31 -1.18; O -2.03 0.96 -2.23; Si -0.81 3.06 0.27; O -1.27 -2.06 2.07; Zr -0.67 -3.11 0.38; O 3.10 0.81 -0.55; O 1.13 -2.80 1.47; Si -1.12 0.05 -3.20; Zr 0.51 -1.53 3.05; O -0.40 3.28 -1.27; Si -2.93 1.75 -1.15; O 1.64 2.00 -2.60; Zr -0.06 -2.63 -2.72; Si 2.77 2.15 -1.44; Zr 1.07 2.01 3.04; Zr 3.48 0.20 1.51"}}, "cell 4": {"energy_above_the_free_gas_eV": {"r²SCAN+rVV10": -0.21, "rev-vdW-DF2": -0.12, "PBE0-D3(BJ)": 0.06, "r²SCAN": 0.11}, "r²SCAN+rVV10": {"zero-point_energy_above_the_free_gas's_eV": 0.03, "gas's_wavenumbers_per_cm": [70, 90, 110, 130, 150, 1620], "gas's_bonds_Å": [1.224], "nearest_contacts_Å": "O···O 2.78, O···O 2.78, O···Zr 2.81, O···O 2.87, O···O 2.93, O···O 2.94", "gas's_Bader_charge": -0.03, "gas's_share_of_its_free_spin": 0.98, "from_its_centre_to_the_untouched_film's_nearest_atom_Å": 2.66, "film's_largest_move_Å": "Zr 0.71", "film's_strain_energy_eV": 0.14, "part_of_that_which_stays_once_the_film_is_relaxed_without_the_gas_eV": 0.05, "film's_bonds_changed": {"broken": {"Zr–O": 2}, "made": {"Zr–O": 2}}, "gas's_atoms_from_its_centre_Å": "O 0.52 0.23 -0.22; O -0.52 -0.23 0.22", "film's_atoms_within_4_Å_of_that_centre": "O -0.71 1.43 2.45; O -1.02 -1.24 -2.48; O 1.47 -2.37 1.03; Zr -2.35 1.54 1.41; O -2.32 2.14 -0.64; O 1.29 -0.10 -3.04; O -3.28 -0.10 0.53; O 3.27 0.44 0.59; O 0.36 3.52 0.26; O 0.19 2.59 -2.49; Zr 3.26 -1.52 0.71; Si -0.15 -0.56 -3.66; O -0.90 -3.20 1.69; O 2.71 2.20 -1.37; O 3.29 -1.32 -1.47; Zr -1.00 3.66 -1.17"}}, "cell 5": {"energy_above_the_free_gas_eV": {"r²SCAN+rVV10": 0.05, "rev-vdW-DF2": 0.26, "PBE0-D3(BJ)": 0.18, "r²SCAN": 0.33}, "r²SCAN+rVV10": {"zero-point_energy_above_the_free_gas's_eV": 0.04, "gas's_wavenumbers_per_cm": [70, 90, 130, 200, 220, 1600], "gas's_bonds_Å": [1.226], "nearest_contacts_Å": "O···O 2.63, O···O 2.67, O···O 2.71, O···O 2.73, O···O 2.81, O···Si 2.85", "gas's_Bader_charge": -0.05, "gas's_share_of_its_free_spin": 0.98, "from_its_centre_to_the_untouched_film's_nearest_atom_Å": 2.52, "film's_largest_move_Å": "O 0.49", "film's_strain_energy_eV": 0.11, "film's_bonds_changed": {"broken": {"Zr–O": 1}}, "gas's_atoms_from_its_centre_Å": "O 0.07 0.59 0.13; O -0.07 -0.59 -0.13", "film's_atoms_within_4_Å_of_that_centre": "O 1.21 -0.04 -2.37; O -1.90 0.28 1.92; O 1.72 -1.61 1.62; Si 2.13 1.12 -1.77; O -2.96 -0.30 -0.46; O 2.97 0.44 -0.52; Si -2.79 -0.80 1.09; O 1.24 2.45 -1.48; O -2.00 -2.20 1.13; Si -0.93 1.17 2.82; Zr 2.74 -1.77 -0.08; O 0.55 0.60 3.20; O -0.76 -2.03 -2.70; O -0.80 2.68 2.22; O 1.58 -2.95 -1.31; O -2.55 2.86 -0.66"}}}, "run_times": ["r²SCAN+rVV10 relaxation and vibrations of the free gas, in VASP (2 atoms): 442 s on 16 vCPUs (AMD EPYC).", "single points in r²SCAN+rVV10, then rev-vdW-DF2, then r²SCAN, then PBE0-D3(BJ), in VASP, 16 runs (2 to 110 atoms): 340 to 5,858 s each on 16 vCPUs (AMD EPYC, Intel Xeon).", "r²SCAN+rVV10 relaxation of the film alone, in VASP, 12 runs (108 atoms): 250 to 1,309 s each on 16 vCPUs (AMD EPYC, Intel Xeon).", "the search for sites and paths with the learned potential PET-MAD-S 1.6, 5 runs (110 atoms): 3,708 to 10,710 s each on 16 vCPUs (AMD EPYC, Intel Xeon).", "r²SCAN+rVV10 relaxation of the gas at a site, in VASP, 13 runs (110 atoms): 620 to 1,608 s each on 16 vCPUs (AMD EPYC, Intel Xeon).", "r²SCAN+rVV10 search for the saddle at a top, in VASP, 21 runs (110 atoms): 703 to 5,088 s each on 16 vCPUs (AMD EPYC, Intel Xeon).", "r²SCAN+rVV10 relaxations from both sides of the highest top, in VASP, 5 runs (110 atoms): 2,309 to 7,820 s each on 16 vCPUs (AMD EPYC, Intel Xeon).", "single points in r²SCAN+rVV10, in VASP, 10 runs (108 atoms): 289 to 536 s each on 16 vCPUs (AMD EPYC, Intel Xeon).", "r²SCAN+rVV10 vibrations of the gas in the held film, in VASP, 10 runs (110 atoms): 1,377 to 2,123 s each on 16 vCPUs (AMD EPYC, Intel Xeon)."]}